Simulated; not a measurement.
{"formula": "Sr2MgPd4In3", "space_group": "P-4m2", "property": "relaxed structure and formation energy", "method": {"name": "r²SCAN", "program": "dft", "known_error": "On alloys and other crystals with few anions or none in our tests, it missed measured formation enthalpies by 0.05 eV per atom and volumes by 1.5% on average. Its competing phases and elements may have used any of our builds. Put on one zero, their energies agreed within 0.13 meV per atom in nine of ten, but about one magnetic run in fifty ended in another state."}, "notes": ["A learned potential took the relaxation's first steps, and DFT finished it. No distortion of lower symmetry was looked for, except any that an order of spins or orbitals brings, so the crystal may be unstable against one.", "The hull is built from a list of measured and predicted phases of these elements, in the same method. Most of those were relaxed by a learned potential and then loosely by DFT, which in a few left the potential's cell as it was.", "In our tests the cohesive energies of 22 transition metals missed by 0.4 eV per atom on average, and a compound carries its elements' errors in proportion.", "The states at the Fermi level are averaged over about 0.1 eV.", "A label such as Pd1 counts that element's sites, in the structure's order.", "Our list of phases has no other structure of this formula, so none was compared."], "values": {"formation_energy_eV_per_atom": -0.667, "energy_above_hull_meV_per_atom": 47, "cohesive_energy_eV_per_atom": 3.56, "band_gap_eV": 0.0, "states_at_fermi_level_per_eV_per_atom": 0.47, "unenhanced_sommerfeld_coefficient_mJ_per_K2_per_mol_of_atoms": 1.11, "density_g_per_cm3": 6.92, "volume_Å3_per_atom": 23.27, "magnetic_order": "none", "dimensions_of_bonding": 3, "is_polar": false, "nearest_neighbours_Å": {"Pd–In": 2.65, "Mg–Pd": 2.7, "Sr–Pd": 3.42}, "neighbours": {"Sr": "8 Pd (4 at 3.42 and 4 at 3.63 Å), 6 In (4 at 3.54 and 2 at 3.63 Å) and 2 Mg at 3.63 Å", "Mg": "4 Pd at 2.70 Å, 4 In at 3.33 Å and 4 Sr at 3.63 Å", "Pd1 and Pd2": "4 In at 2.68 Å, 4 Pd at 3.33 Å and 4 Sr at 3.42 Å", "Pd3": "3 In (1 at 2.65 and 2 at 2.70 Å), 2 Mg at 2.70 Å and 4 Sr at 3.63 Å", "In1": "4 Pd at 2.70 Å, 4 Mg at 3.33 Å and 4 Sr at 3.63 Å", "In2": "5 Pd (1 at 2.65 and 4 at 2.68 Å) and 4 Sr at 3.54 Å"}, "lowest_mixture_of_other_formulas": [{"formula": "SrPd3In2", "space_group": "P6mm", "share_of_atoms": 0.3, "formation_energy_eV_per_atom": -0.719, "structure_is_from": "our own calculations"}, {"formula": "SrPdIn", "space_group": "Pnma", "share_of_atoms": 0.3, "formation_energy_eV_per_atom": -0.72, "structure_is_from": "the Materials Project"}, {"formula": "MgPd", "space_group": "Pm-3m", "share_of_atoms": 0.2, "formation_energy_eV_per_atom": -0.717, "structure_is_from": "the Materials Project"}, {"formula": "SrPdIn2", "space_group": "Cmcm", "share_of_atoms": 0.2, "formation_energy_eV_per_atom": -0.697, "structure_is_from": "the Materials Project"}], "energy_above_that_mixture_meV_per_atom": 47}, "structure": {"cell": {"a": 4.706, "c": 10.507}, "sites": [["Sr", "2g", 0, 0.5, 0.2632], ["Mg", "1a", 0, 0, 0], ["Pd", "1c", 0.5, 0.5, 0.5], ["Pd", "1d", 0, 0, 0.5], ["Pd", "2g", 0, 0.5, 0.8744], ["In", "1b", 0.5, 0.5, 0], ["In", "2g", 0, 0.5, 0.6219]], "relaxed_in": "r²SCAN", "before_relaxation": {"source": "a calculated one from the Alexandria database", "space_group": "P-4m2", "cell": {"a": 4.656, "c": 10.954}, "sites": [["Sr", "2g", 0, 0.5, 0.2602], ["Mg", "1a", 0, 0, 0], ["Pd", "1c", 0.5, 0.5, 0.5], ["Pd", "1d", 0, 0, 0.5], ["Pd", "2g", 0, 0.5, 0.8696], ["In", "1b", 0.5, 0.5, 0], ["In", "2g", 0, 0.5, 0.6255]]}}, "notes_on_the_results": {"notes": ["The formation energy is relative to fcc Sr (ferromagnetic in r²SCAN, unlike the real metal; the moments lower that metal by about 8 meV per Sr atom), hcp Mg, fcc Pd (ferromagnetic in r²SCAN, unlike the real metal; the moments lower that metal by about 10 meV per Pd atom) and tetragonal In.", "No lower state came from starting with parallel or opposed spins."]}, "run_times": {"relaxation_and_ground_state": ["The learned potential PET-MAD, first guess at the structure, which DFT may not use (10 atoms): 10 s on 4 vCPUs (Intel Xeon).", "r²SCAN single point, 10 runs (10 atoms): from 12 s (144 k-points, light settings) to 31 s (144 k-points, spin-polarised, light settings) on 4 vCPUs (AMD EPYC), summing to 3.6 min.", "r²SCAN single point, 2 runs (20 atoms, 72 k-points, spin-polarised, light settings): 11 to 21 s each on 16 vCPUs (AMD EPYC).", "r²SCAN relaxation (10 atoms, 192 k-points, 6 steps): 14 s on 16 vCPUs (AMD EPYC).", "r²SCAN single point with band energies (10 atoms, 196 k-points, bands at 121 k-points): 15 s on 16 vCPUs (AMD EPYC).", "Together these used 32 vCPU-minutes."]}}